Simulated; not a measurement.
{"formula": "ZrRh3Si2", "space_group": "C2/m", "property": "electric field gradients and quadrupole couplings", "method": {"name": "r²SCAN", "program": "dft", "known_error": "In our tests on 74 crystals, 83 quadrupole couplings of various elements lay typically 10% from the measured ones, and within 25% four times in five, though small ones can be far off."}, "notes": ["The gradients are for atoms at rest. Vzz is the tensor's principal value of largest size. A coupling is the size of eQVzz/h, for the isotope's tabulated quadrupole moment Q (Stone, IAEA, INDC(NDS)-0833, 2021). A site's number counts its element's sites in the structure's order."], "caution": "Some of these results are doubtful; see the notes after them.", "values": {"sites": {"Zr1": {"Vzz_1e21_V_per_m2": -13.0, "asymmetry": 0.72, "Vzz_axis": "at 43° to its shortest bond (to Rh)", "isotope": "91Zr", "quadrupole_coupling_size_MHz": 55.2, "highest_NQR_line_MHz": 15.3}, "Zr2": {"Vzz_1e21_V_per_m2": 3.65, "asymmetry": 0.75, "Vzz_axis": "at 46° to its shortest bond (to Si)", "isotope": "91Zr", "quadrupole_coupling_size_MHz": 15.5, "highest_NQR_line_MHz": 4.28}, "Rh1": {"Vzz_1e21_V_per_m2": 2.56, "asymmetry": 0.16}, "Rh2": {"Vzz_1e21_V_per_m2": -3.23, "asymmetry": 0.74}, "Rh3": {"Vzz_1e21_V_per_m2": -2.5, "asymmetry": 0.1}, "Rh4": {"Vzz_1e21_V_per_m2": -8.15, "asymmetry": 0.15}, "Rh5": {"Vzz_1e21_V_per_m2": 6.84, "asymmetry": 0.83}, "Si1": {"Vzz_1e21_V_per_m2": -1.97, "asymmetry": 0.93}, "Si2": {"Vzz_1e21_V_per_m2": 1.35, "asymmetry": 0.22}, "Si3": {"Vzz_1e21_V_per_m2": 2.81, "asymmetry": 0.26}}}, "structure": {"cell": {"a": 15.642, "b": 3.843, "c": 9.537, "beta": 108.75}, "sites": [["Zr", "2a", 0, 0, 0], ["Zr", "4i", 0.1571, 0, 0.6867], ["Rh", "2d", 0, 0.5, 0.5], ["Rh", "4i", 0.0382, 0, 0.3249], ["Rh", "4i", 0.2192, 0, 0.3896], ["Rh", "4i", 0.3213, 0, 0.0413], ["Rh", "4i", 0.383, 0, 0.8064], ["Si", "4i", 0.1963, 0, 0.1292], ["Si", "4i", 0.363, 0, 0.5514], ["Si", "4i", 0.4588, 0, 0.2208]], "relaxed_in": "r²SCAN", "starting_structure": "a calculated one from the Alexandria database"}, "ground_state": {"method": "r²SCAN", "program": "dft", "energy_above_hull_meV_per_atom": 54, "magnetic_order": "none"}, "notes_on_the_results": {"notes": ["At Rh1, Rh2, Rh3, Rh4, Rh5, Si1, Si2 and Si3, a coarser mesh of k-points may change the gradient by up to a quarter, or by 0.04 × 10²¹ V/m² where it is small.", "Where the asymmetry is near 1, Vzz's sign and axis say little."]}, "run_times": {"this_property": ["r²SCAN single point with electric field gradients, 2 runs (18 atoms): 29 s (875 k-points) and 38 s (392 k-points) on 16 vCPUs."]}}